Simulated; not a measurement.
{"formula": "Sr2B2O5", "space_group": "P2_1/c", "property": "elastic stiffness", "method": {"name": "r²SCAN, from the stresses under strains of about 1% with the atoms relaxed, at 0 K", "program": "dft", "known_error": "In our tests of r²SCAN on semiconductors and insulators without moments, the bulk modulus was typically 6% from the measured one (167 crystals), and the shear modulus 4%, mostly too high (57)."}, "notes": ["The constants are the independent ones, in Voigt's notation, with x along a and y in the plane of a and b.", "The first three moduli are a polycrystal's, as Hill's means of Reuss's and Voigt's bounds, and they give the sound speeds and the Debye temperature. The hydrostatic bulk modulus is a single crystal's, in the limit of zero pressure. The minimum conductivity is Cahill's estimate of what vibrations alone would carry in the same solid fully disordered, at high temperature, and isn't the crystal's.", "An elastically stable crystal can still have unstable vibrations.", "The remaining notes are on the crystal's structure and ground state.", "The gap in r²SCAN is typically 20 to 30% too narrow, by our tests."], "caution": "The crystal's structure or ground state is in some doubt; see the notes after the results.", "values": {"bulk_modulus_GPa": 77.5, "shear_modulus_GPa": 31.8, "young_modulus_GPa": 84.0, "poisson_ratio": 0.32, "elastically_stable": true, "elastic_constants_GPa": {"C11": 107, "C12": 66.6, "C13": 62.5, "C22": 165, "C23": 41.0, "C33": 130, "C44": 27.5, "C55": 34.2, "C66": 35.6, "C15": -7.5, "C25": -10.1, "C35": -30.0, "C46": -8.5}, "density_g_per_cm3": 3.74, "hydrostatic_bulk_modulus_GPa": 72.5, "bulk_modulus_bounds_GPa": [72.5, 82.5], "shear_modulus_bounds_GPa": [28.7, 34.9], "universal_anisotropy_index": 1.2, "bulk_over_shear_modulus": 2.44, "young_moduli_along_x_y_z_GPa": [60.8, 123, 73.9], "linear_compressibilities_along_x_y_z_per_TPa": [4.06, 3.27, 6.45], "longitudinal_sound_speed_km_per_s": 5.66, "transverse_sound_speed_km_per_s": 2.92, "mean_sound_speed_km_per_s": 3.27, "debye_temperature_K": 407, "minimum_lattice_thermal_conductivity_W_per_m_K": 1.1}, "structure": {"cell": {"a": 7.768, "b": 5.337, "c": 11.877, "beta": 92.86}, "sites": [["Sr", "4e", 0.1186, 0.0459, 0.368], ["Sr", "4e", 0.376, 0.5883, 0.1604], ["B", "4e", 0.1602, 0.0451, 0.0837], ["B", "4e", 0.34, 0.5695, 0.4046], ["O", "4e", 0.0989, 0.5963, 0.6682], ["O", "4e", 0.1461, 0.2029, 0.5718], ["O", "4e", 0.2521, 0.6044, 0.5055], ["O", "4e", 0.3568, 0.1542, 0.8534], ["O", "4e", 0.3932, 0.7133, 0.8577]], "relaxed_in": "r²SCAN", "starting_structure": "a measured one from the Crystallography Open Database"}, "ground_state": {"method": "r²SCAN", "program": "dft", "energy_above_hull_meV_per_atom": 3, "magnetic_order": "none"}, "notes_on_the_results": {"notes": ["The remaining notes are on the crystal's structure and ground state.", "Learned potentials relaxed some other structures of this formula and put them higher, and DFT didn't calculate them, so one may still be lower."]}, "run_times": {"this_property": ["r²SCAN relaxation in a fixed cell for the elastic constants, 9 runs (36 atoms, 36 k-points): from 15 s (3 steps) to 37 s (6 steps) on 16 vCPUs (AMD EPYC), summing to 4.0 min."]}}